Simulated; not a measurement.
{"formula": "Hf7ZrO16", "space_group": "P1", "property": "point defect", "of": {"defect": "N on O's site", "site": ["O", "1a", 0.6784, 0.4272, 0.2992]}, "method": {"name": "HSE06 supercell at one k-point, with the atoms held where r²SCAN left them after a search in PBEsol, and corrected for its size", "program": "VASP 6.6.1, with our DFT code for the band gap and the permittivities, and pydefect 0.10.1 for the correction", "known_error": "Only two deep acceptors' levels were checked, which were 0.06 and 0.13 eV deeper than measured."}, "notes": ["Charges from +3 to −1 were calculated, in a supercell of 96 atoms whose images lie 10.1 Å apart. There, at one mean-value k-point, away from Γ, VASP relaxed 16 defect structures with PBEsol, and then, with r²SCAN, the best at each charge that the defect held. A relaxation stops, often at its first step in the second functional, once it is predicted to gain under 4 meV more in the first or 8 meV in the second, and that gain is counted. One that runs out of steps may have up to 50 meV left. The size correction (after Kumagai and Oba) uses a static permittivity of 20 to 24 by axis. Of three sites it is on the one that is lowest at a charge of −1, by 0.08 and 0.38 eV in PBEsol. Its other charges were started only there, and on another site its levels may differ. Of the 16 sites that O has, only three were calculated.", "The remaining notes are on the crystal's structure and ground state.", "The gap in r²SCAN is typically 20 to 30% too narrow, by our tests."], "caution": "Some of these results are doubtful; see the notes after them.", "values": {"host_band_gap_eV": 5.91, "stable_charges": [3, -1], "further_charges_may_be_stable": true, "transition_levels": [{"charges": "+3/-1", "above_valence_band_eV": 1.72, "below_conduction_band_eV": 4.18}]}, "structure": {"cell": {"a": 7.137, "b": 7.146, "c": 7.276, "alpha": 119.25, "beta": 119.16, "gamma": 90.33}, "sites": [["Hf", "1a", 0, 0, 0], ["Hf", "1a", 0.0167, 0.0165, 0.4999], ["Hf", "1a", 0.0326, 0.5323, 0.5653], ["Hf", "1a", 0.0493, 0.5493, 0.065], ["Hf", "1a", 0.4997, 0.4991, 0.0001], ["Hf", "1a", 0.5324, 0.0313, 0.5646], ["Hf", "1a", 0.5497, 0.0486, 0.0646], ["Zr", "1a", 0.5174, 0.5161, 0.5013], ["O", "1a", 0.0004, 0.8604, 0.6645], ["O", "1a", 0.1216, 0.3709, 0.7642], ["O", "1a", 0.1782, 0.928, 0.3012], ["O", "1a", 0.1861, 0.5481, 0.398], ["O", "1a", 0.3207, 0.1787, 0.1639], ["O", "1a", 0.3693, 0.7268, 0.8975], ["O", "1a", 0.389, 0.1384, 0.8005], ["O", "1a", 0.4096, 0.6602, 0.2634], ["O", "1a", 0.5011, 0.359, 0.6654], ["O", "1a", 0.6224, 0.8726, 0.7653], ["O", "1a", 0.6784, 0.4272, 0.2992], ["O", "1a", 0.6877, 0.0481, 0.3991], ["O", "1a", 0.8202, 0.6811, 0.1643], ["O", "1a", 0.8688, 0.2279, 0.8988], ["O", "1a", 0.8918, 0.6402, 0.802], ["O", "1a", 0.9104, 0.1598, 0.2646]], "relaxed_in": "r²SCAN", "starting_structure": "an ordered model of a disordered alloy, made by putting other elements into a structure from the Materials Project or the Crystallography Open Database and relaxing it with the learned potential PET-OMat"}, "ground_state": {"method": "r²SCAN", "program": "our DFT code", "energy_above_hull_meV_per_atom": 20, "magnetic_order": "none"}, "notes_on_the_results": {"notes": ["VASP then ran HSE06 on five of the defect's structures and on the perfect cell, with the atoms held. Those are the states that were stable in r²SCAN or might become so, and the hybrid hasn't tested any other charge. The valence-band top is the perfect cell's highest level, moved by r²SCAN's step from its k-point to the true top, and the gap of 5.9 eV is HSE06's by our DFT code. These values leave out spin–orbit coupling, which narrows the ground state's gap by 0.04 eV.", "As the Fermi level rises through the gap, the defect's charge goes from +3 to −1. (+3/−1) lies 1.72 eV above the valence-band top and 4.18 eV below the conduction-band bottom. It takes more than one electron at once (negative U), and there the charge +2 lies 0.49 eV higher, +1 lies 0.27 eV higher and 0 lies 0.20 eV higher.", "Counting from the valence-band top, the study from r²SCAN's energies, in the same gap, has (+3/−1) at 1.59 eV.", "At a charge of −1, it has 3 Hf at 2.08 to 2.17 Å, 1 Zr at 2.10 Å and 3 O at 2.58 Å, where O had 3 Hf at 2.12 to 2.24 Å, 1 Zr at 2.15 Å and 3 O at 2.54 Å. At a charge of +3, it has 3 O at 1.45 to 2.74 Å and 2 Hf at 2.18 to 2.25 Å, where O had 3 Hf at 2.12 to 2.24 Å, 1 Zr at 2.15 Å and 3 O at 2.54 Å, and lies 1.4 Å off the site.", "No charge more positive than +3 was calculated, though it may reach one, so a level may be missing. Only the nearest neighbours are listed, so longer bonds may be left out.", "HSE06 often makes so wide a gap too narrow, by a few tenths of an eV or, in the widest, by over 2 eV, so levels may lie further from one edge or both than is given, and one just inside the true gap may be missed."]}, "run_times": {"this_property": ["Our DFT code, r²SCAN single point (24 atoms, 48 k-points): 9 s on 16 vCPUs (AMD EPYC).", "Our DFT code, HSE06 single point with band energies (24 atoms, 3×3×3 k-mesh, bands at 3 k-points): 2.9 min on 16 vCPUs (AMD EPYC).", "Our DFT code, r²SCAN single point with band energies (24 atoms, 4×4×4 k-mesh, bands at 4 k-points): 17 s on 16 vCPUs (AMD EPYC).", "Our DFT code, r²SCAN DFPT Γ-point phonons, permittivity and Born charges with their ground state (24 atoms, 48 k-points, 48-point k-mesh for the density and further k-points of its own for the field's response): 2.4 min on 16 vCPUs (AMD EPYC).", "pydefect, finite-size charge corrections, 21 runs: 2 to 3 s each on 4 vCPUs, summing to 43 s.", "Its runs, timed or not, include those on the perfect crystal, and the semilocal search for the defect's structures."]}}